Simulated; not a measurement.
{"formula": "Ca2NiNb2O8", "space_group": "C2/c", "property": "band gap", "method": {"name": "HSE06, without phonons or spin–orbit coupling", "program": "dft", "known_error": "In our tests on 44 magnetic insulators of 3d metals, HSE06 missed the measured gap, mostly an edge of absorption, by 0.7 eV on average, and was usually too wide."}, "notes": ["The least direct gap is taken within one spin.", "HSE06's band edges were sought on its k-mesh, at points where the ground state's bands lie at or near their edges, and where its own levels pointed to a narrower gap. So a place that symmetry doesn't fix is usually taken from those bands, and is only rough.", "Excitations within a partly filled d shell can absorb light far below this gap.", "Coordinates of k are in the reciprocal axes of the conventional cell.", "The remaining notes are on the crystal's structure and ground state.", "r²SCAN+U can choose the wrong magnetic order, or give one to a crystal that really has none."], "caution": "The crystal's structure or ground state is in some doubt; see the notes after the results.", "values": {"band_gap_eV": 4.45, "gap_type": "between opposite spins", "valence_top_at": "near k = (0.45, 0, −0.34)", "conduction_bottom_at": "Γ", "least_direct_gap_eV": 4.74, "least_direct_gap_at": "near k = (0.29, 0, −0.31)", "sizes_of_the_largest_moments_within_atomic_spheres_μB": {"Ni": 1.74}}, "structure": {"cell": {"a": 18.664, "b": 6.181, "c": 5.432, "beta": 91.01}, "sites": [["Ca", "8f", 0.2073, 0.193, 0.2443], ["Ni", "4e", 0, 0.1348, 0.25], ["Nb", "8f", 0.1091, 0.3421, 0.7622], ["O", "8f", 0.0556, 0.1409, 0.5847], ["O", "8f", 0.0684, 0.3695, 0.0996], ["O", "8f", 0.1818, 0.4451, 0.5199], ["O", "8f", 0.1826, 0.1439, 0.8466]], "relaxed_in": "r²SCAN+U (U = 2.4 eV on Ni)", "starting_structure": "a calculated one from the Materials Project"}, "ground_state": {"method": "r²SCAN+U", "program": "dft", "energy_above_hull_meV_per_atom": 114, "band_gap_eV": 3.4, "magnetic_order": "ferromagnetic", "kind_of_order_is_decided_in_this_method": false}, "notes_on_the_results": {"notes": ["The valence top is in the majority spin, and the conduction bottom in the other.", "The remaining notes are on the crystal's structure and ground state.", "The magnetic order is undecided, since the lowest states are too close to rank with confidence.", "The gap depends on the order: in r²SCAN+U and on the same k-points, another state, with opposed spins and no net moment, has a gap that is 0.10 eV wider."]}, "run_times": {"this_property": ["HSE06 single point with band energies (26 atoms, 18 k-points, bands at 9 k-points, spin-polarised): 63 s on 16 vCPUs (AMD EPYC)."]}}